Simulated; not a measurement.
{"formula": "Pu2ClF6", "space_group": "Immm", "property": "electric field gradients and quadrupole couplings", "method": {"name": "r²SCAN+U (U = 1 eV on Pu)", "program": "dft", "known_error": "In our tests on 74 crystals, none a known magnet or with a U, 83 quadrupole couplings lay typically 10% from the measured ones, but small ones can be far off, and in four salts with nearly degenerate d orbitals Fe's Mössbauer splittings were mostly 1.6 to 3 times too large."}, "notes": ["The gradients are for atoms at rest. Vzz is the tensor's principal value of largest size. A coupling is the size of eQVzz/h, for the isotope's tabulated quadrupole moment Q (Stone, IAEA, INDC(NDS)-0833, 2021). A site's number counts its element's sites in the structure's order.", "Spin–orbit coupling is left out, which can move the gradients at and beside Pu. In our tests it moved some heavy elements' by next to nothing, and Bi's in Bi₂Se₃ by over half.", "The remaining notes are on the crystal's structure and ground state.", "r²SCAN+U can choose the wrong magnetic order, or give one to a crystal that really has none."], "caution": "Some of these results are doubtful; see the notes after them.", "values": {"sites": {"Pu": {"Vzz_1e21_V_per_m2": null}, "Cl": {"Vzz_1e21_V_per_m2": 6.71, "asymmetry": 0.83, "Vzz_axis": "along c (towards a neighbouring Pu)", "isotope": "35Cl", "quadrupole_coupling_size_MHz": 13.3, "highest_NQR_line_MHz": 7.36}, "F1": {"Vzz_1e21_V_per_m2": 5.94, "asymmetry": 0.0}, "F2": {"Vzz_1e21_V_per_m2": -4.65, "asymmetry": 0.13}}}, "structure": {"cell": {"a": 4.11, "b": 7.22, "c": 9.284}, "sites": [["Pu", "4i", 0, 0, 0.2919], ["Cl", "2a", 0, 0, 0], ["F", "4h", 0, 0.1682, 0.5], ["F", "8l", 0, 0.3328, 0.2164]], "relaxed_in": "r²SCAN+U (U = 1 eV on Pu)", "starting_structure": "a calculated one from the Alexandria database"}, "ground_state": {"method": "r²SCAN+U", "program": "dft", "energy_above_hull_meV_per_atom": 25, "magnetic_order": "ferromagnetic", "kind_of_order_is_decided_in_this_method": false}, "notes_on_the_results": {"notes": ["In 10²¹ V/m², Vzz comes out as +14.8 (asymmetry 0.71) at Pu. That isn't given as a value, since the f shell may be partly filled, and this calculation can't be relied on for which of its orbitals are filled.", "By Löwdin's projections, Cl's p orbital along the axis of Vzz holds 1.71 electrons, and the two across it 1.81 each on average. These counts move charge from anions to cations, so they compare only between sites with like neighbours, and to about 0.03 electron. In our tests an imbalance of under 0.2 electron followed the gradient poorly.", "At F1 and F2, a coarser mesh of k-points may change the gradient by up to a quarter, or by 0.04 × 10²¹ V/m² where it is small.", "The gradients are those of the magnetic state, whose order, uneven filling of the orbitals or slight distortion can give a site a gradient or an asymmetry that the structure's symmetry forbids. Where it makes a site's atoms differ, the largest is given. Vzz runs from +3.64 to +5.94 at F1 and from −4.65 to −4.13 at F2. An NQR line leaves out the hyperfine field of that order, which would split it.", "Where the asymmetry is near 1, Vzz's sign and axis say little.", "The remaining notes are on the crystal's structure and ground state.", "The ground state's moments on plutonium are the spins alone, without the orbital moments that spin–orbit coupling brings. The real moments on plutonium, and their order, may be quite different, or they may vanish.", "The magnetic order is undecided, since the lowest states are too close to rank with confidence.", "An order of the f orbitals shifts atoms by up to 0.05 Å, which is averaged out in the structure that is given.", "The electrons with a U may settle in several states, and this is the lowest that a search found in this cell.", "The crystal comes out as a metal with its U, which suits insulators: a U favours moments, and an order of charges or orbitals that would open a gap can be missed."]}, "run_times": {"this_property": ["r²SCAN+U single point with electric field gradients, 2 runs (9 atoms, spin-polarised): 3.7 min (1,536 k-points) and 6.4 min (2,880 k-points) on 16 vCPUs (Intel Xeon).", "r²SCAN+U single point (9 atoms, 720 k-points, spin-polarised): 2.1 min on 16 vCPUs (Intel Xeon).", "Together these used 3.2 vCPU-hours."]}}